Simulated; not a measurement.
{"series": "decomposition of an adsorbed fragment, as the reaction changes (crystal: GaN; face: (10-10); cover of the other sites: none; site: two bonded surface atoms; group's atom: the anion; other atom's group: H)", "what_changes": "the reaction", "about": "These values are gathered from the members' own records, and the series may have further members that aren't given here. A pair of members is compared in the methods that have both. The methods disagree on it if two put it in opposite orders, each by more than any stated margin, and it's otherwise too close to tell if one is within that margin. Signs are counted likewise. A percentage is null where the mean size is within the margin. Agreement between methods doesn't show that they're right.", "quantities": [{"quantity": "the barrier from the lowest earlier minimum on the surface to the saddle, in eV", "methods_and_checks": ["Plane-wave PAW DFT on slabs in the DFT code, with no zero-point terms. A learned potential proposed the structures, r²SCAN+rVV10 converged them, and any other method is a single point on those. This sort of step missed our check against measurements. Against a barrier that we estimated from the measured lifetime of SiH₃ on Si(001) and an assumed prefactor, with zero-point terms added and the lowest of our mechanisms, r²SCAN+rVV10 was 0.34 eV too low (36% of its size). On the same structures the error was 0.34 eV (37%) in HSE06-D3(BJ), 0.53 eV (56%) in rev-vdW-DF2, 0.40 eV (43%) in RPBE. RPBE has no dispersion term, so can put a state that dispersion binds, as it does a large adsorbed molecule, far too high. The methods' agreement is therefore also counted without it."], "members": [{"member": "Al(CH₃)₂* → AlCH₃* + CH₃*, at two bonded surface atoms (Ga–H and N–Al(CH₃)₂)", "note": "No saddle was found, and the barrier is unknown."}, {"member": "Ga(CH₃)₂* → GaCH₃* + CH₃*, at two bonded surface atoms (Ga–H and N–Ga(CH₃)₂)", "r²SCAN+rVV10": 0.2, "HSE06-D3(BJ)": 0.19, "rev-vdW-DF2": 0.27, "RPBE": 0.32, "ωB97M-V": 0.24}, {"member": "GaCl₂* → GaCl* + Cl*, at two bonded surface atoms (Ga–H and N–GaCl₂)", "note": "Its own record lists a doubt.", "r²SCAN+rVV10": 2.81, "HSE06-D3(BJ)": 3.06, "rev-vdW-DF2": 2.42, "RPBE": 2.52}, {"member": "In(CH₃)₂* → InCH₃* + CH₃*, at two bonded surface atoms (Ga–H and N–In(CH₃)₂)", "note": "Its own record lists a doubt.", "r²SCAN+rVV10": 0.14, "HSE06-D3(BJ)": 0.13, "rev-vdW-DF2": 0.18, "RPBE": 0.2, "ωB97M-V": 0.17}, {"member": "SiH₃* → SiH₂* + H*, at two bonded surface atoms (Ga–H and N–SiH₃)", "r²SCAN+rVV10": 1.35, "HSE06-D3(BJ)": 1.36, "rev-vdW-DF2": 1.21, "RPBE": 1.18, "ωB97M-V": 1.42}], "agreement": {"margin": 0.03, "all methods but RPBE": {"on_each_member's_sign": {"agree": 4, "disagree": 0}, "on_each_pair's_order": {"agree": 6, "disagree": 0}}, "all methods": {"on_each_member's_sign": {"agree": 4, "disagree": 0}, "on_each_pair's_order": {"agree": 6, "disagree": 0}}, "HSE06-D3(BJ) against r²SCAN+rVV10": {"on_each_member's_sign": {"agree": 4, "disagree": 0}, "on_each_pair's_order": {"agree": 6, "disagree": 0}, "mean_difference": 0.06, "mean_absolute_difference_as_percent_of_the_mean_size": 6.2, "mean_absolute_difference_in_changes_between_members_as_percent_of_their_mean_size": 8.7}, "rev-vdW-DF2 against r²SCAN+rVV10": {"on_each_member's_sign": {"agree": 4, "disagree": 0}, "on_each_pair's_order": {"agree": 6, "disagree": 0}, "mean_difference": -0.105, "mean_absolute_difference_as_percent_of_the_mean_size": 14.2, "mean_absolute_difference_in_changes_between_members_as_percent_of_their_mean_size": 17.0}, "ωB97M-V against r²SCAN+rVV10": {"on_each_member's_sign": {"agree": 3, "disagree": 0}, "on_each_pair's_order": {"agree": 3, "disagree": 0}, "mean_difference": 0.0467, "mean_absolute_difference_as_percent_of_the_mean_size": 8.3, "mean_absolute_difference_in_changes_between_members_as_percent_of_their_mean_size": 3.3}, "RPBE against r²SCAN+rVV10": {"on_each_member's_sign": {"agree": 4, "disagree": 0}, "on_each_pair's_order": {"agree": 6, "disagree": 0}, "mean_difference": -0.07, "mean_absolute_difference_as_percent_of_the_mean_size": 14.2, "mean_absolute_difference_in_changes_between_members_as_percent_of_their_mean_size": 15.9}}}, {"quantity": "the largest rise on the whole way from the reactants to the products, any desorption included, in eV", "methods_and_checks": ["Plane-wave PAW DFT on slabs in the DFT code, with no zero-point terms. A learned potential proposed the structures, r²SCAN+rVV10 converged them, and any other method is a single point on those. This sort of step missed our check against measurements. Against a barrier that we estimated from the measured lifetime of SiH₃ on Si(001) and an assumed prefactor, with zero-point terms added and the lowest of our mechanisms, r²SCAN+rVV10 was 0.34 eV too low (36% of its size). On the same structures the error was 0.34 eV (37%) in HSE06-D3(BJ), 0.53 eV (56%) in rev-vdW-DF2, 0.40 eV (43%) in RPBE. RPBE has no dispersion term, so can put a state that dispersion binds, as it does a large adsorbed molecule, far too high. The methods' agreement is therefore also counted without it."], "members": [{"member": "Al(CH₃)₂* → AlCH₃* + CH₃*, at two bonded surface atoms (Ga–H and N–Al(CH₃)₂)", "note": "No saddle was found, and the barrier is unknown."}, {"member": "Ga(CH₃)₂* → GaCH₃* + CH₃*, at two bonded surface atoms (Ga–H and N–Ga(CH₃)₂)", "r²SCAN+rVV10": 0.2, "HSE06-D3(BJ)": 0.19, "rev-vdW-DF2": 0.27, "RPBE": 0.32, "ωB97M-V": 0.24}, {"member": "GaCl₂* → GaCl* + Cl*, at two bonded surface atoms (Ga–H and N–GaCl₂)", "note": "Its own record lists a doubt.", "r²SCAN+rVV10": 2.81, "HSE06-D3(BJ)": 3.06, "rev-vdW-DF2": 2.42, "RPBE": 2.52}, {"member": "In(CH₃)₂* → InCH₃* + CH₃*, at two bonded surface atoms (Ga–H and N–In(CH₃)₂)", "note": "Its own record lists a doubt.", "r²SCAN+rVV10": 0.14, "HSE06-D3(BJ)": 0.13, "rev-vdW-DF2": 0.18, "RPBE": 0.2, "ωB97M-V": 0.17}, {"member": "SiH₃* → SiH₂* + H*, at two bonded surface atoms (Ga–H and N–SiH₃)", "r²SCAN+rVV10": 1.35, "HSE06-D3(BJ)": 1.36, "rev-vdW-DF2": 1.21, "RPBE": 1.18, "ωB97M-V": 1.42}], "agreement": {"margin": 0.03, "all methods but RPBE": {"on_each_member's_sign": {"agree": 4, "disagree": 0}, "on_each_pair's_order": {"agree": 6, "disagree": 0}}, "all methods": {"on_each_member's_sign": {"agree": 4, "disagree": 0}, "on_each_pair's_order": {"agree": 6, "disagree": 0}}, "HSE06-D3(BJ) against r²SCAN+rVV10": {"on_each_member's_sign": {"agree": 4, "disagree": 0}, "on_each_pair's_order": {"agree": 6, "disagree": 0}, "mean_difference": 0.06, "mean_absolute_difference_as_percent_of_the_mean_size": 6.2, "mean_absolute_difference_in_changes_between_members_as_percent_of_their_mean_size": 8.7}, "rev-vdW-DF2 against r²SCAN+rVV10": {"on_each_member's_sign": {"agree": 4, "disagree": 0}, "on_each_pair's_order": {"agree": 6, "disagree": 0}, "mean_difference": -0.105, "mean_absolute_difference_as_percent_of_the_mean_size": 14.2, "mean_absolute_difference_in_changes_between_members_as_percent_of_their_mean_size": 17.0}, "ωB97M-V against r²SCAN+rVV10": {"on_each_member's_sign": {"agree": 3, "disagree": 0}, "on_each_pair's_order": {"agree": 3, "disagree": 0}, "mean_difference": 0.0467, "mean_absolute_difference_as_percent_of_the_mean_size": 8.3, "mean_absolute_difference_in_changes_between_members_as_percent_of_their_mean_size": 3.3}, "RPBE against r²SCAN+rVV10": {"on_each_member's_sign": {"agree": 4, "disagree": 0}, "on_each_pair's_order": {"agree": 6, "disagree": 0}, "mean_difference": -0.07, "mean_absolute_difference_as_percent_of_the_mean_size": 14.2, "mean_absolute_difference_in_changes_between_members_as_percent_of_their_mean_size": 15.9}}}, {"quantity": "the reaction energy, in eV", "methods_and_checks": ["Plane-wave PAW DFT on slabs in the DFT code, with no zero-point terms. A learned potential proposed the structures, r²SCAN+rVV10 converged them, and any other method is a single point on those. This sort of step missed our check against measurements. Against a barrier that we estimated from the measured lifetime of SiH₃ on Si(001) and an assumed prefactor, with zero-point terms added and the lowest of our mechanisms, r²SCAN+rVV10 was 0.34 eV too low (36% of its size). On the same structures the error was 0.34 eV (37%) in HSE06-D3(BJ), 0.53 eV (56%) in rev-vdW-DF2, 0.40 eV (43%) in RPBE. RPBE has no dispersion term, so can put a state that dispersion binds, as it does a large adsorbed molecule, far too high. The methods' agreement is therefore also counted without it."], "members": [{"member": "Al(CH₃)₂* → AlCH₃* + CH₃*, at two bonded surface atoms (Ga–H and N–Al(CH₃)₂)", "note": "Its own record lists a doubt.", "r²SCAN+rVV10": -0.23, "HSE06-D3(BJ)": -0.22, "rev-vdW-DF2": -0.25, "RPBE": -0.3, "ωB97M-V": -0.22}, {"member": "Ga(CH₃)₂* → GaCH₃* + CH₃*, at two bonded surface atoms (Ga–H and N–Ga(CH₃)₂)", "r²SCAN+rVV10": -0.31, "HSE06-D3(BJ)": -0.37, "rev-vdW-DF2": -0.48, "RPBE": -0.38, "ωB97M-V": -0.31}, {"member": "GaCl₂* → GaCl* + Cl*, at two bonded surface atoms (Ga–H and N–GaCl₂)", "note": "Its value was withheld."}, {"member": "In(CH₃)₂* → InCH₃* + CH₃*, at two bonded surface atoms (Ga–H and N–In(CH₃)₂)", "note": "Its own record lists a doubt.", "r²SCAN+rVV10": -0.68, "HSE06-D3(BJ)": -0.76, "rev-vdW-DF2": -0.85, "RPBE": -0.75, "ωB97M-V": -0.64}, {"member": "SiH₃* → SiH₂* + H*, at two bonded surface atoms (Ga–H and N–SiH₃)", "r²SCAN+rVV10": -0.46, "HSE06-D3(BJ)": -0.55, "rev-vdW-DF2": -0.51, "RPBE": -0.56, "ωB97M-V": -0.49}], "agreement": {"margin": 0.03, "all methods but RPBE": {"on_each_member's_sign": {"agree": 4, "disagree": 0}, "on_each_pair's_order": {"agree": 5, "disagree": 0, "too_close_to_tell": 1}}, "all methods": {"on_each_member's_sign": {"agree": 4, "disagree": 0}, "on_each_pair's_order": {"agree": 5, "disagree": 0, "too_close_to_tell": 1}}, "HSE06-D3(BJ) against r²SCAN+rVV10": {"on_each_member's_sign": {"agree": 4, "disagree": 0}, "on_each_pair's_order": {"agree": 6, "disagree": 0}, "mean_difference": -0.055, "mean_absolute_difference_as_percent_of_the_mean_size": 14.3, "mean_absolute_difference_in_changes_between_members_as_percent_of_their_mean_size": 21.3}, "rev-vdW-DF2 against r²SCAN+rVV10": {"on_each_member's_sign": {"agree": 4, "disagree": 0}, "on_each_pair's_order": {"agree": 5, "disagree": 0, "too_close_to_tell": 1}, "mean_difference": -0.102, "mean_absolute_difference_as_percent_of_the_mean_size": 24.4, "mean_absolute_difference_in_changes_between_members_as_percent_of_their_mean_size": 38.0}, "ωB97M-V against r²SCAN+rVV10": {"on_each_member's_sign": {"agree": 4, "disagree": 0}, "on_each_pair's_order": {"agree": 6, "disagree": 0}, "mean_difference": 0.005, "mean_absolute_difference_as_percent_of_the_mean_size": 4.8, "mean_absolute_difference_in_changes_between_members_as_percent_of_their_mean_size": 14.7}, "RPBE against r²SCAN+rVV10": {"on_each_member's_sign": {"agree": 4, "disagree": 0}, "on_each_pair's_order": {"agree": 6, "disagree": 0}, "mean_difference": -0.0775, "mean_absolute_difference_as_percent_of_the_mean_size": 18.5, "mean_absolute_difference_in_changes_between_members_as_percent_of_their_mean_size": 6.0}}}]}